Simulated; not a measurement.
{"formula": "Y3PdIn3Ge2", "space_group": "P-62m", "property": "Bader charges", "method": {"name": "r²SCAN, with Bader's analysis of the density", "program": "our DFT code", "known_error": "In our tests on over 100 crystals, our DFT code's and VASP's mean charges of an element differed by 0.01 e in the median, and by about 0.3 e at most, in perchlorates, where our DFT code's match a calculation with all the electrons."}, "notes": ["A Bader charge is not an oxidation state: in a salt it's usually smaller, and in an alloy it also counts how the atoms share the space.", "Our own script averages the atoms' charges, and gives any maximum of the density on a bond between two like atoms of a non-metal or metalloid to those atoms.", "Electrons between the atoms, as in an electride, count as an atom's unless the density has a maximum there."], "structure": {"cell": {"a": 7.316, "c": 4.319}, "sites": [["Y", "3f", 0.4106, 0, 0], ["Pd", "1a", 0, 0, 0], ["In", "3g", 0.7567, 0, 0.5], ["Ge", "2d", "1/3", "2/3", 0.5]], "relaxed_in": "r²SCAN", "starting_structure": "a calculated one from the Alexandria database"}, "values": {"mean_charges_e": {"Y": 1.6, "Pd": -1.24, "In": -0.16, "Ge": -1.55}, "mean_basin_volumes_Å3": {"Y": 16.9, "Pd": 22.9, "In": 23.4, "Ge": 28.3}}, "ground_state": {"method": "r²SCAN", "program": "our DFT code", "energy_above_hull_meV_per_atom": 6, "magnetic_order": "none"}, "run_times": {"this_property": ["Our DFT code, r²SCAN single point with Bader charges (9 atoms, 588 k-points): 37 s on 4 vCPUs (AMD EPYC)."]}}